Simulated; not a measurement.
{"material": "amorphous AlN on monolayer MoS₂", "family": "amorphous insulators on monolayer channels", "design": {"channel": "MoS2", "host": "Al", "guest": null, "share": 0.3, "nitrogen": 1}, "what": "one periodic stack of amorphous AlN and monolayer MoS₂, with two interfaces", "formula": "Al79Mo12H8N81OS24", "method": "A stack is periodic, with one perfect trigonal prismatic sheet of 12 formula units between the two faces of a film of the insulator. The film was melted and quenched alone by the learned potential PET-MAD, with every mass set to 25 u, and four hydrogens on each face, which extra anions balance (two H₂O in an oxide). Restraints kept it within 21 Å, the anions apart, and each hydrogen on an anion near its face. That potential, with D3's dispersion, laid the sheet on the film and set the stack's height. Then r²SCAN+rVV10 relaxed its atoms for up to about eight steps at Γ, and r²SCAN at one other k-point lined up the sheet and the film's middle by the potentials at their atoms. The insulator's edges are medians over 6 cells of the glass alone, which PET-MAD quenched and r²SCAN relaxed. They are from PBE0 with 1/ε∞ of exact exchange, in one snapshot of PET-MAD's zero-point and 300 K vibrations. The sheet is cut from the 2H crystal, as r²SCAN+rVV10 relaxes that. Its edges are the free sheet's in HSE06, each moved as spin–orbit coupling moves r²SCAN's. The code is our DFT code, but for the crystal, the spin–orbit shifts and the glass's ε∞, which are VASP's.", "check_against_measurements": {"summary": "This method failed its check, against 20 barriers for holes by photoemission on MoS₂ and WS₂ of one or more layers. A change of insulator was 1.31 eV off (root mean square), where 0.5 was allowed and predicting no change gives 1.28. The values were 1.0 eV off, and the worst, one each of TiO₂ and ZnO, 2.5 eV. Three changes of channel on silica were 0.95 eV off, against 0.57. Six conduction edges by internal photoemission were from 0.4 eV too low to 1.4 eV too high. These figures are from before hydrogen was tethered to the anions in the melt. The channel's gap, which the barrier for electrons subtracts, is unchecked, as are the density, the permittivity and the bonds.", "properties": {}}, "caveats": ["The barriers rest on the dipoles of the film's faces, which the potential and the assumed amount of hydrogen set, and the standard errors leave that out. The potential feels no long-range field, and nothing keeps a film unpolarised. So a stack's barriers are for the film's middle, between faces whose own can differ by 2 eV. An insulator that is grown on a sheet may meet it quite differently, and its screening of the sheet's gap isn't included.", "A stack has a gap if r²SCAN gives it over 0.3 eV at its one k-point. The others are averaged in, and the mean is unsound if they are the majority.", "By our own rule, a cell is partly crystallised if its cations' strongest Bragg peak is over half a perfect crystal's. Glassy ones have 0.15 to 0.4 of it, and some lie between.", "The hybrid's gaps of these glasses can miss those of real films by about 2 eV either way. Silica's is 9.9 eV against a measured 8.9 (Afanas'ev and Stesmans, 2000).", "The quick quench leaves defects in some films, such as molecules of water, or silicon with under four anions."], "this_stack": {"electron_barrier_ev": 1.294, "hole_barrier_ev": 0.256, "r2scan_gap_at_one_k_point_ev": 1.155}, "mean_of_all_stacks": {"electron_barrier_ev": 1.31, "hole_barrier_ev": 0.24, "percent_with_a_gap": 68.75}, "partly_crystallised": false, "strongest_bragg_peak_of_the_cations": 0.248, "closest_pair_across_without_hydrogen": {"atoms": "S–N", "angstrom": 2.82}, "hydrogens_on_no_anion": 0, "quench_ps": 13.8, "structure_from_learned_potential": {"lattice_angstrom": [[11.0, 0.0, 0.0], [-5.5, 9.526, 0.0], [0.0, 0.0, 26.427]], "sites_fractional": [["Mo", 0.1256, 0.651, 0.0586], ["S", 0.7927, 0.318, 0.0012], ["S", 0.7924, 0.3194, 0.1189], ["Mo", 0.2919, 0.9843, 0.0588], ["S", 0.9596, 0.6528, 0.9999], ["S", 0.9593, 0.651, 0.1179], ["Mo", 0.1233, 0.1485, 0.0608], ["S", 0.7934, 0.8196, 0.0008], ["S", 0.7923, 0.8169, 0.1186], ["Mo", 0.2919, 0.4853, 0.0599], ["S", 0.9588, 0.1506, 0.0015], ["S", 0.9583, 0.1512, 0.1195], ["Mo", 0.4593, 0.8182, 0.0585], ["S", 0.125, 0.4831, 0.0005], ["S", 0.1256, 0.4855, 0.1182], ["Mo", 0.4581, 0.3159, 0.0587], ["S", 0.125, 0.985, 0.0009], ["S", 0.126, 0.9832, 0.1191], ["Mo", 0.6257, 0.6513, 0.059], ["S", 0.2871, 0.316, 0.0029], ["S", 0.2927, 0.3173, 0.1184], ["Mo", 0.7926, 0.9847, 0.0604], ["S", 0.459, 0.6508, 0.0004], ["S", 0.4599, 0.6528, 0.118], ["Mo", 0.6262, 0.1515, 0.06], ["S", 0.2921, 0.818, 0.9993], ["S", 0.2926, 0.818, 0.1174], ["Mo", 0.793, 0.4849, 0.059], ["S", 0.4603, 0.1505, 0.0005], ["S", 0.4582, 0.1508, 0.1183], ["Mo", 0.9597, 0.8183, 0.0597], ["S", 0.6261, 0.4849, 0.0001], ["S", 0.6237, 0.4818, 0.1158], ["Mo", 0.9589, 0.3177, 0.0601], ["S", 0.6285, 0.9863, 0.0014], ["S", 0.6242, 0.9837, 0.1186], ["N", 0.4727, 0.9445, 0.5184], ["Al", 0.6263, 0.8811, 0.7668], ["N", 0.5497, 0.6355, 0.6131], ["Al", 0.441, 0.8153, 0.4684], ["N", 0.4554, 0.191, 0.4629], ["N", 0.6804, 0.5388, 0.2202], ["Al", 0.7771, 0.3625, 0.8588], ["N", 0.8404, 0.3232, 0.7812], ["N", 0.4757, 0.9274, 0.4055], ["N", 0.8488, 0.1167, 0.3591], ["Al", 0.525, 0.385, 0.7167], ["Al", 0.8174, 0.1199, 0.287], ["N", 0.1036, 0.8295, 0.625], ["Al", 0.5119, 0.467, 0.2551], ["Al", 0.4896, 0.644, 0.3591], ["N", 0.2562, 0.8474, 0.3158], ["N", 0.6967, 0.2825, 0.5163], ["N", 0.3171, 0.621, 0.3411], ["N", 0.3703, 0.1275, 0.3587], ["Al", 0.5419, 0.5366, 0.4607], ["Al", 0.36, 0.5219, 0.6336], ["N", 0.7708, 0.8302, 0.7772], ["Al", 0.8668, 0.0524, 0.5744], ["N", 0.5855, 0.3947, 0.6465], ["N", 0.2544, 0.6835, 0.4444], ["Al", 0.4847, 0.7496, 0.8711], ["Al", 0.4702, 0.6002, 0.5473], ["Al", 0.1498, 0.2721, 0.2622], ["N", 0.059, 0.3081, 0.6929], ["Al", 0.308, 0.9268, 0.6465], ["Al", 0.3252, 0.8785, 0.891], ["N", 0.363, 0.1479, 0.5623], ["Al", 0.0017, 0.7243, 0.5631], ["Al", 0.1341, 0.254, 0.583], ["N", 0.3163, 0.0367, 0.9], ["N", 0.933, 0.5457, 0.2915], ["N", 0.8084, 0.9519, 0.2588], ["N", 0.1914, 0.9045, 0.4193], ["Al", 0.5619, 0.2166, 0.3323], ["N", 0.8423, 0.0616, 0.5039], ["N", 0.0864, 0.1159, 0.4271], ["N", 0.0112, 0.3535, 0.477], ["Al", 0.4978, 0.1225, 0.5234], ["N", 0.0111, 0.9537, 0.3364], ["Al", 0.7019, 0.5965, 0.6237], ["Al", 0.5084, 0.9262, 0.5836], ["N", 0.6069, 0.5544, 0.7509], ["N", 0.5564, 0.7182, 0.4869], ["N", 0.0239, 0.0515, 0.6006], ["Al", 0.3141, 0.132, 0.7408], ["Al", 0.1818, 0.4405, 0.3521], ["N", 0.9586, 0.6748, 0.7404], ["Al", 0.158, 0.0363, 0.5544], ["N", 0.9797, 0.6137, 0.4314], ["Al", 0.8642, 0.1862, 0.822], ["N", 0.2764, 0.5341, 0.5691], ["N", 0.3324, 0.3198, 0.7314], ["N", 0.5599, 0.6144, 0.2989], ["Al", 0.7478, 0.8725, 0.4783], ["Al", 0.3957, 0.771, 0.6909], ["N", 0.9702, 0.2839, 0.5774], ["Al", 0.152, 0.5025, 0.7089], ["Al", 0.1008, 0.4615, 0.5349], ["Al", 0.9863, 0.7273, 0.8532], ["Al", 0.0335, 0.122, 0.3641], ["N", 0.4784, 0.7157, 0.7961], ["N", 0.6891, 0.5031, 0.4631], ["Al", 0.1694, 0.7594, 0.7704], ["Al", 0.6274, 0.6685, 0.8077], ["Al", 0.7995, 0.7088, 0.7317], ["N", 0.2642, 0.8297, 0.711], ["N", 0.8117, 0.22, 0.8842], ["N", 0.5099, 0.0645, 0.6331], ["N", 0.7182, 0.3165, 0.3834], ["Al", 0.9549, 0.3488, 0.6413], ["Al", 0.2017, 0.2535, 0.7922], ["N", 0.4809, 0.8016, 0.2559], ["N", 0.1292, 0.5698, 0.7725], ["Al", 0.3821, 0.0422, 0.4186], ["Al", 0.643, 0.9864, 0.3672], ["Al", 0.3557, 0.2535, 0.5042], ["N", 0.9972, 0.7936, 0.2448], ["N", 0.4034, 0.3386, 0.8998], ["Al", 0.6362, 0.1989, 0.7773], ["Al", 0.9053, 0.5363, 0.3621], ["Al", 0.938, 0.5206, 0.7817], ["N", 0.5198, 0.2119, 0.7299], ["Al", 0.0047, 0.4493, 0.2603], ["Al", 0.9288, 0.9631, 0.8068], ["N", 0.1928, 0.2862, 0.3344], ["N", 0.0253, 0.4386, 0.3724], ["Al", 0.1897, 0.959, 0.3508], ["N", 0.802, 0.6365, 0.3619], ["N", 0.5035, 0.9125, 0.8919], ["N", 0.5771, 0.6384, 0.8751], ["N", 0.1714, 0.6085, 0.2401], ["Al", 0.3793, 0.4881, 0.8766], ["Al", 0.703, 0.4649, 0.5298], ["Al", 0.8332, 0.8238, 0.3678], ["N", 0.4741, 0.4844, 0.3944], ["N", 0.6948, 0.958, 0.6045], ["Al", 0.2546, 0.578, 0.821], ["Al", 0.059, 0.9469, 0.4504], ["Al", 0.2058, 0.6524, 0.5955], ["Al", 0.8995, 0.2383, 0.7307], ["Al", 0.1374, 0.7582, 0.4716], ["N", 0.8769, 0.5444, 0.8458], ["Al", 0.3663, 0.2964, 0.3532], ["N", 0.592, 0.2306, 0.8441], ["N", 0.5921, 0.8792, 0.6988], ["N", 0.0934, 0.6289, 0.5392], ["N", 0.977, 0.2772, 0.2623], ["Al", 0.1785, 0.9804, 0.8526], ["Al", 0.0169, 0.9293, 0.6526], ["Al", 0.8615, 0.2777, 0.3797], ["N", 0.3411, 0.5803, 0.6979], ["Al", 0.4307, 0.3162, 0.5987], ["N", 0.1546, 0.0532, 0.6984], ["Al", 0.6354, 0.8025, 0.2828], ["N", 0.0699, 0.5464, 0.6527], ["N", 0.1744, 0.2085, 0.5211], ["N", 0.8122, 0.7722, 0.6651], ["N", 0.2717, 0.1346, 0.8099], ["Al", 0.3428, 0.6213, 0.2666], ["N", 0.9952, 0.1538, 0.7929], ["Al", 0.0745, 0.5178, 0.4369], ["Al", 0.6583, 0.0407, 0.6599], ["Al", 0.0377, 0.1905, 0.4764], ["Al", 0.6058, 0.2378, 0.6646], ["Al", 0.4152, 0.1944, 0.8619], ["Al", 0.6212, 0.5201, 0.3439], ["N", 0.0814, 0.875, 0.5144], ["N", 0.323, 0.4419, 0.2395], ["N", 0.2835, 0.3283, 0.6267], ["O", 0.1206, 0.1126, 0.2413], ["Al", 0.1869, 0.2351, 0.6843], ["Al", 0.1097, 0.7288, 0.2708], ["N", 0.4854, 0.4362, 0.5303], ["N", 0.6578, 0.8264, 0.3589], ["N", 0.9876, 0.8916, 0.8546], ["N", 0.2937, 0.4339, 0.8129], ["Al", 0.6195, 0.0776, 0.8656], ["Al", 0.993, 0.9512, 0.2641], ["N", 0.6777, 0.053, 0.7973], ["Al", 0.6449, 0.3203, 0.4473], ["N", 0.8128, 0.6034, 0.5723], ["N", 0.8591, 0.8273, 0.44], ["N", 0.7798, 0.2288, 0.6759], ["Al", 0.0662, 0.7029, 0.6793], ["N", 0.3622, 0.7945, 0.6225], ["N", 0.5268, 0.356, 0.3067], ["N", 0.1805, 0.8054, 0.8385], ["Al", 0.4418, 0.9226, 0.2861], ["Al", 0.6638, 0.8066, 0.6475], ["Al", 0.3012, 0.7678, 0.3774], ["Al", 0.8364, 0.6485, 0.4336], ["Al", 0.4068, 0.5185, 0.7532], ["N", 0.3061, 0.6085, 0.8875], ["Al", 0.8444, 0.6238, 0.2546], ["Al", 0.8423, 0.2416, 0.5166], ["N", 0.6113, 0.0804, 0.3068], ["H", 0.3099, 0.4443, 0.2012], ["H", 0.7971, 0.9593, 0.2206], ["H", 0.1864, 0.6181, 0.2018], ["H", 0.6934, 0.6097, 0.1929], ["H", 0.4846, 0.3799, 0.9251], ["H", 0.3217, 0.2698, 0.922], ["H", 0.859, 0.2236, 0.9175], ["H", 0.6396, 0.639, 0.9035]]}, "structure_after_r2scan": {"lattice_angstrom": [[11.0, 0.0, 0.0], [-5.5, 9.526, 0.0], [0.0, 0.0, 26.427]], "sites_fractional": [["Mo", 0.0872, 0.6218, 0.0628], ["S", 0.7528, 0.288, 0.0053], ["S", 0.7543, 0.2892, 0.1238], ["Mo", 0.2537, 0.9557, 0.0631], ["S", 0.9199, 0.6219, 0.0043], ["S", 0.9216, 0.6209, 0.123], ["Mo", 0.0847, 0.1191, 0.0642], ["S", 0.7542, 0.789, 0.0051], ["S", 0.7539, 0.7877, 0.1232], ["Mo", 0.2534, 0.4554, 0.0634], ["S", 0.9187, 0.1204, 0.0051], ["S", 0.92, 0.1216, 0.1237], ["Mo", 0.4213, 0.7893, 0.063], ["S", 0.0861, 0.4538, 0.0041], ["S", 0.087, 0.4554, 0.1223], ["Mo", 0.4189, 0.2865, 0.0631], ["S", 0.0861, 0.9543, 0.0043], ["S", 0.0875, 0.9543, 0.1233], ["Mo", 0.5866, 0.6213, 0.0638], ["S", 0.2491, 0.2856, 0.0055], ["S", 0.2524, 0.287, 0.1224], ["Mo", 0.7534, 0.9551, 0.0646], ["S", 0.4214, 0.6217, 0.0043], ["S", 0.4202, 0.6228, 0.1225], ["Mo", 0.5868, 0.1217, 0.0648], ["S", 0.2547, 0.7899, 0.0031], ["S", 0.254, 0.7891, 0.1218], ["Mo", 0.7542, 0.4551, 0.064], ["S", 0.422, 0.1218, 0.0047], ["S", 0.4186, 0.1212, 0.1233], ["Mo", 0.9214, 0.7881, 0.0641], ["S", 0.5886, 0.4556, 0.0049], ["S", 0.5836, 0.4512, 0.1214], ["Mo", 0.9201, 0.288, 0.0641], ["S", 0.5895, 0.9572, 0.0054], ["S", 0.5857, 0.9542, 0.1236], ["N", 0.4847, 0.9529, 0.5174], ["Al", 0.6315, 0.8881, 0.7663], ["N", 0.5582, 0.6425, 0.6122], ["Al", 0.4508, 0.8227, 0.4673], ["N", 0.4656, 0.199, 0.4616], ["N", 0.691, 0.545, 0.2193], ["Al", 0.7811, 0.3697, 0.8573], ["N", 0.8448, 0.3296, 0.7807], ["N", 0.4863, 0.9344, 0.4044], ["N", 0.86, 0.1227, 0.3579], ["Al", 0.5309, 0.391, 0.7159], ["Al", 0.8284, 0.1253, 0.2858], ["N", 0.1123, 0.8377, 0.6244], ["Al", 0.5229, 0.4733, 0.2549], ["Al", 0.5007, 0.6509, 0.3586], ["N", 0.2668, 0.8523, 0.3146], ["N", 0.7069, 0.2902, 0.5153], ["N", 0.3284, 0.6269, 0.34], ["N", 0.3821, 0.133, 0.3573], ["Al", 0.5528, 0.5434, 0.4597], ["Al", 0.3682, 0.5279, 0.6325], ["N", 0.7758, 0.8365, 0.7763], ["Al", 0.876, 0.0606, 0.5733], ["N", 0.5929, 0.4008, 0.6461], ["N", 0.2652, 0.6898, 0.4433], ["Al", 0.4889, 0.7555, 0.8702], ["Al", 0.4798, 0.6069, 0.5463], ["Al", 0.1612, 0.2773, 0.2611], ["N", 0.0666, 0.3159, 0.6926], ["Al", 0.3165, 0.9317, 0.6447], ["Al", 0.3281, 0.8843, 0.8877], ["N", 0.3723, 0.1546, 0.5611], ["Al", 0.0119, 0.7318, 0.5622], ["Al", 0.1433, 0.2604, 0.5818], ["N", 0.3168, 0.0401, 0.8998], ["N", 0.9431, 0.5508, 0.2906], ["N", 0.8199, 0.9563, 0.2582], ["N", 0.2025, 0.911, 0.4185], ["Al", 0.5739, 0.2224, 0.3315], ["N", 0.8521, 0.0686, 0.5024], ["N", 0.0991, 0.1235, 0.4259], ["N", 0.0211, 0.3601, 0.4758], ["Al", 0.5079, 0.1303, 0.522], ["N", 0.0231, 0.9592, 0.3351], ["Al", 0.7096, 0.6026, 0.6229], ["Al", 0.5181, 0.9331, 0.5826], ["N", 0.6129, 0.5604, 0.7503], ["N", 0.5671, 0.7246, 0.4859], ["N", 0.0323, 0.0577, 0.5993], ["Al", 0.3197, 0.14, 0.7405], ["Al", 0.1957, 0.4463, 0.3521], ["N", 0.9654, 0.6815, 0.7393], ["Al", 0.1669, 0.0432, 0.5532], ["N", 0.9903, 0.6202, 0.4296], ["Al", 0.8673, 0.1928, 0.8216], ["N", 0.2854, 0.5398, 0.5679], ["N", 0.3394, 0.3267, 0.7307], ["N", 0.5712, 0.6215, 0.2981], ["Al", 0.758, 0.8797, 0.4764], ["Al", 0.4038, 0.7774, 0.6895], ["N", 0.9789, 0.2894, 0.5765], ["Al", 0.1597, 0.5103, 0.7078], ["Al", 0.1094, 0.4674, 0.5337], ["Al", 0.989, 0.735, 0.8503], ["Al", 0.0449, 0.1274, 0.3628], ["N", 0.4841, 0.7218, 0.7957], ["N", 0.6997, 0.5102, 0.4622], ["Al", 0.1736, 0.7651, 0.7684], ["Al", 0.6331, 0.6749, 0.8071], ["Al", 0.8052, 0.7151, 0.7308], ["N", 0.2711, 0.8342, 0.7096], ["N", 0.8161, 0.2279, 0.8839], ["N", 0.5172, 0.0702, 0.6327], ["N", 0.7312, 0.3231, 0.3825], ["Al", 0.9632, 0.3544, 0.6405], ["Al", 0.2073, 0.2613, 0.7908], ["N", 0.4921, 0.8077, 0.2544], ["N", 0.1346, 0.5757, 0.7715], ["Al", 0.3929, 0.0488, 0.4176], ["Al", 0.6533, 0.9926, 0.3661], ["Al", 0.3654, 0.2603, 0.503], ["N", 0.0081, 0.7983, 0.2426], ["N", 0.3996, 0.3419, 0.9013], ["Al", 0.6402, 0.2046, 0.7771], ["Al", 0.9148, 0.5413, 0.3614], ["Al", 0.9439, 0.5266, 0.7806], ["N", 0.5245, 0.2174, 0.7296], ["Al", 0.0161, 0.4541, 0.2606], ["Al", 0.9345, 0.9716, 0.8047], ["N", 0.204, 0.2915, 0.3331], ["N", 0.0381, 0.4448, 0.371], ["Al", 0.2022, 0.9648, 0.3497], ["N", 0.812, 0.6425, 0.3608], ["N", 0.506, 0.918, 0.8909], ["N", 0.5808, 0.6432, 0.8745], ["N", 0.182, 0.6126, 0.2398], ["Al", 0.3826, 0.4938, 0.8759], ["Al", 0.7126, 0.4718, 0.5289], ["Al", 0.8443, 0.8297, 0.3666], ["N", 0.4833, 0.4897, 0.3936], ["N", 0.7042, 0.966, 0.6039], ["Al", 0.2616, 0.5856, 0.8193], ["Al", 0.07, 0.9534, 0.449], ["Al", 0.2146, 0.6569, 0.5944], ["Al", 0.9074, 0.2456, 0.7305], ["Al", 0.1471, 0.7645, 0.4706], ["N", 0.8807, 0.5518, 0.8441], ["Al", 0.3771, 0.3014, 0.3526], ["N", 0.5951, 0.2368, 0.8442], ["N", 0.5994, 0.8859, 0.698], ["N", 0.1029, 0.6355, 0.5384], ["N", 0.9878, 0.2818, 0.2604], ["Al", 0.1821, 0.9873, 0.8511], ["Al", 0.0245, 0.9367, 0.6518], ["Al", 0.8746, 0.2837, 0.3793], ["N", 0.3485, 0.5868, 0.6969], ["Al", 0.4396, 0.3232, 0.5974], ["N", 0.1569, 0.0602, 0.6995], ["Al", 0.6461, 0.809, 0.2823], ["N", 0.0777, 0.5527, 0.6514], ["N", 0.1845, 0.2151, 0.5202], ["N", 0.8198, 0.7788, 0.6642], ["N", 0.2774, 0.143, 0.8098], ["Al", 0.3544, 0.627, 0.2662], ["N", 0.9984, 0.162, 0.7911], ["Al", 0.0854, 0.5248, 0.4353], ["Al", 0.6664, 0.0479, 0.6591], ["Al", 0.0482, 0.1967, 0.4752], ["Al", 0.6119, 0.243, 0.6643], ["Al", 0.418, 0.2007, 0.8625], ["Al", 0.6313, 0.5266, 0.3435], ["N", 0.0921, 0.8819, 0.5132], ["N", 0.3344, 0.4471, 0.239], ["N", 0.2918, 0.3343, 0.626], ["O", 0.131, 0.1177, 0.2396], ["Al", 0.194, 0.2427, 0.6835], ["Al", 0.1207, 0.7341, 0.2698], ["N", 0.4955, 0.443, 0.5296], ["N", 0.6685, 0.8329, 0.3584], ["N", 0.9916, 0.9001, 0.8534], ["N", 0.3003, 0.4411, 0.8118], ["Al", 0.6236, 0.0846, 0.8654], ["Al", 0.0041, 0.956, 0.263], ["N", 0.6814, 0.0593, 0.7977], ["Al", 0.6561, 0.3276, 0.4461], ["N", 0.8217, 0.6109, 0.5716], ["N", 0.8702, 0.8342, 0.4388], ["N", 0.7876, 0.2358, 0.6756], ["Al", 0.0728, 0.7086, 0.6776], ["N", 0.3705, 0.8003, 0.6208], ["N", 0.5396, 0.363, 0.3064], ["N", 0.1841, 0.814, 0.836], ["Al", 0.4529, 0.9286, 0.2847], ["Al", 0.6719, 0.8137, 0.6465], ["Al", 0.3113, 0.7734, 0.3761], ["Al", 0.8473, 0.6551, 0.4325], ["Al", 0.4139, 0.5255, 0.7523], ["N", 0.3101, 0.615, 0.8862], ["Al", 0.8552, 0.6288, 0.2538], ["Al", 0.852, 0.2483, 0.5153], ["N", 0.6228, 0.086, 0.3056], ["H", 0.3207, 0.4503, 0.2008], ["H", 0.8073, 0.9621, 0.22], ["H", 0.1984, 0.6214, 0.2017], ["H", 0.7027, 0.6204, 0.194], ["H", 0.4766, 0.3808, 0.9284], ["H", 0.3129, 0.2725, 0.9214], ["H", 0.866, 0.2334, 0.9168], ["H", 0.6438, 0.643, 0.9026]]}, "definitions": "The barrier for holes is the channel's valence edge less the insulator's, and that for electrons is the insulator's conduction edge less the channel's. By our own rule, the glass's valence edge passes over one filled level for every 20 anions, which in oxides usually puts it 0.2 to 0.7 eV under the highest, and with nitrogen can put it further. Its conduction edge passes over up to as many empty levels that are spread over fewer than ten atoms.", "run_times": ["r²SCAN and HSE06 on the channel in our DFT code, 2 runs (3 to 12 atoms): 8 to 30 s each on 16 vCPUs (AMD EPYC, Intel Xeon).", "melt, quench and vibrations of the glass with PET-MAD, 6 runs (142 atoms): 3,089 to 3,964 s each on 4 vCPUs (AMD EPYC).", "r²SCAN relaxation of the glass in our DFT code, 6 runs (142 atoms): 77 to 174 s each on 16 vCPUs (AMD EPYC, Intel Xeon).", "levels of the glass in our DFT code, once with HSE06 and twice with dielectric-dependent PBE0, 6 runs (142 atoms): 147 to 551 s each on 16 vCPUs (AMD EPYC, Intel Xeon).", "melt and quench of the film with PET-MAD, 16 runs (169 atoms): 2,270 to 3,282 s each on 4 vCPUs (AMD EPYC).", "relaxation of the sheet on the film with PET-MAD and D3, 16 runs (205 atoms): 475 to 1,348 s each on 4 vCPUs (AMD EPYC).", "r²SCAN+rVV10 relaxation of the stack in our DFT code, 16 runs (205 atoms): 54 to 188 s each on 16 vCPUs (AMD EPYC, Intel Xeon)."]}